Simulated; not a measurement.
{"formula": "Cu3AsSe4", "space_group": "I-42m", "property": "thermal expansion", "method": {"name": "the quasi-harmonic approximation to first order (Grüneisen's relation), by finite displacements in r²SCAN", "program": "The DFT code for the forces and stresses, with our own scripts for the phonons and their sums", "known_error": "In our test of r²SCAN on 24 metals, mostly elements, the mean coefficient near 300 K was typically 10% from the measured one, and nine in ten were within 27%, while along an axis r²SCAN and PBEsol differed by up to 7 × 10⁻⁶/K in seven metals, and by 17 in a layered one."}, "notes": ["The phonons are frozen waves at 3 special wavevectors, in supercells of up to 32 atoms, with the crystal pulled and pushed by up to 0.8%.", "The modes and the stiffness are kept as at 0 K, so above 300 K a real crystal's coefficient usually rises further than these do.", "The full quasi-harmonic approximation, which lets the crystal soften as it swells, is no surer than the first order. Here the full approximation takes each frequency as a straight line in the strain. In our test on seven cubic crystals, a fifth to a third of its rise over the first-order value came from that simplification.", "The listed modes are at the volume of 0 K, and their Grüneisen parameters are for pressure from all sides. A single mode's is less sure than a group's, above all at a low frequency.", "In a metal the axes are much less sure than their mean.", "Left out are defects, melting and other changes of phase, and any anharmonicity beyond the modes' shift with strain.", "A mean coefficient is over the directions, and at one temperature unless a range is named. The bulk moduli are Reuss's bound. Those at 0 and 300 K are the static lattice's at those temperatures' volumes, so they have only the softening that comes from swelling. The modes are grouped by frequency, and their Grüneisen parameters are weighted by heat capacity. Those, the thermal pressures and any compliances are at the volume of 0 K with zero-point motion, and the mean coefficient is the thermal pressure over three times the modulus there.", "Wavevectors q are in the reciprocal axes of the conventional cell.", "The remaining notes are on the crystal's structure and ground state.", "r²SCAN puts Cu's and Ag's filled d levels too high, so such a compound's gap is typically 0.6 to 1.1 eV too narrow, and can close."], "caution": "The crystal's structure or ground state is in some doubt; see the notes after the results.", "values": {"mean_linear_expansion_at_300_K_1e-6_per_K": 11.5, "expansion_by_axis_at_300_K_1e-6_per_K": {"a": 11.5, "b": 11.5, "c": 11.4}, "thermal_pressure_by_axis_at_300_K_MPa_per_K": {"a": 2.3, "b": 2.3, "c": 2.3}, "compliances_at_0_K_per_TPa": {"S11 + S12": 13.8, "S13": -8.91, "S33": 23.1}, "mean_linear_expansion_by_temperature_1e-6_per_K": {"100 K": 6.7, "200 K": 10.5, "300 K": 11.5, "400 K": 11.9, "500 K": 12.2, "700 K": 12.6, "1000 K": 13.0, "1300 K": 13.4}, "mean_linear_expansion_from_300_to_1000_K_1e-6_per_K": 12.4, "fully_quasi_harmonic_expansion_at_300_K_1e-6_per_K": 12.3, "electrons_part_of_expansion_1e-6_per_K": 0.4, "mean_gruneisen_parameter_at_300_K": 1.23, "mean_frequency_by_third_of_the_modes_cm-1": {"lowest": 64, "middle": 153, "highest": 204}, "gruneisen_parameter_by_third_of_the_modes": {"lowest": -0.4, "middle": 2.0, "highest": 2.1}, "part_of_mean_expansion_by_third_of_the_modes_1e-6_per_K": {"lowest": -1.3, "middle": 6.2, "highest": 6.2}, "thermal_pressure_at_300_K_MPa_per_K": 2.3, "zero_point_swelling_percent_of_volume": 0.49, "volume_at_300_K_Å3_per_atom": 21.64, "density_at_300_K_g_per_cm3": 5.58, "static_bulk_modulus_GPa": 68, "bulk_modulus_at_0_K_GPa": 66, "bulk_modulus_at_300_K_GPa": 65, "heat_capacity_at_constant_pressure_at_300_K_J_per_K_mol_atoms": 24.4, "specific_heat_at_300_K_J_per_g_K": 0.336, "electrons_part_of_heat_capacity_J_per_K_mol_atoms": 0.2, "calculated_wavevectors": [{"at": "q = (1/4, 1/4, 1/2)", "percent_of_zone": 50.0, "modes_as_cm-1_and_gruneisen_parameter": [[38, -0.6], [40, -0.5], [59, -1.1], [63, -0.8], [65, -0.9], [75, -0.3], [78, 0.1], [88, 0.2], [104, 1.5], [138, 1.9], [138, 2.1], [142, 1.7], [158, 2.3], [177, 2.54], [183, 2.21], [184, 2.07], [189, 2.53], [192, 2.32], [194, 2.34], [198, 2.33], [204, 2.25], [215, 1.67], [218, 1.66], [218, 1.67]]}, {"at": "q = (1/4, 1/4, 0)", "percent_of_zone": 25.0, "modes_as_cm-1_and_gruneisen_parameter": [[33, -0.6], [47, 0.6], [61, -1.2], [62, -0.9], [68, -0.6], [75, -0.3], [80, 1.1], [86, 0.3], [88, 0.3], [136, 2.1], [141, 1.8], [148, 2.3], [156, 2.2], [178, 2.11], [182, 2.3], [186, 2.03], [189, 2.5], [193, 2.33], [195, 2.4], [201, 2.37], [202, 2.08], [212, 1.71], [214, 1.66], [217, 1.79]]}, {"at": "q = (1/4, 1/4, 1)", "percent_of_zone": 25.0, "modes_as_cm-1_and_gruneisen_parameter": [[47, -0.7], [55, -0.3], [58, -0.6], [60, 0.0], [63, -0.8], [73, -0.5], [76, 0.0], [81, -0.2], [118, 1.9], [130, 1.4], [139, 2.0], [141, 1.8], [159, 2.3], [174, 2.81], [181, 2.13], [184, 2.28], [187, 2.57], [193, 2.32], [195, 2.27], [198, 2.33], [203, 2.33], [218, 1.67], [221, 1.58], [223, 1.67]]}]}, "measured": ["Measured: density 5.61 g/cm³.", "Measured: density 5.74 g/cm³ (298 K, pycnometric)."], "structure": {"cell": {"a": 5.566, "c": 11.049}, "sites": [["Cu", "2a", 0, 0, 0], ["Cu", "4d", 0, 0.5, 0.25], ["As", "2b", 0, 0, 0.5], ["Se", "8i", 0.2462, 0.2462, 0.1289]], "relaxed_in": "r²SCAN", "starting_structure": "a calculated one from the Materials Project"}, "ground_state": {"method": "r²SCAN", "program": "dft", "energy_above_hull_meV_per_atom": 0, "magnetic_order": "none"}, "notes_on_the_results": {"notes": ["As a check, a set that samples the zone more coarsely (3 special wavevectors, in supercells of up to 16 atoms) gives a mean coefficient of 11.5 × 10⁻⁶/K and a mean Grüneisen parameter of 1.23, both at 300 K. Along an axis the two sets' coefficients differ by up to 1.3 × 10⁻⁶/K. Both sets were chosen by the learned potentials PET-OMAD and PET-MAD, which give 9.6 and 9.8 × 10⁻⁶/K for the mean coefficient at 300 K, on structures that the potentials relaxed and DFT didn't.", "In the coarser set of wavevectors, the Grüneisen parameters of the groups of modes differ by up to 0.14, and their mean frequencies by up to 1%.", "Modes with a negative Grüneisen parameter cancel 12% of what the rest adds to the mean coefficient. In the coarser set that share is 12%.", "In DFT the crystal has no imaginary mode at the wavevectors that were calculated for these numbers, near the volume that zero-point motion gives it. The electrons are smeared by 0.25 eV, which can hide an instability that comes from states near the Fermi level. The crystal is stable throughout the zone in the learned potentials PET-OMAD, PET-MAD and PET-OMat, on structures that the potentials relaxed and DFT didn't.", "A separate calculation of its harmonic spectrum, by frozen waves, found no imaginary mode at its own wavevectors.", "The remaining notes are on the crystal's structure and ground state.", "Learned potentials relaxed some other structures of this formula and put them higher, and DFT didn't calculate them, so one may still be lower."]}, "run_times": {"this_property": ["The learned potential PET-OMAD, relaxation, and quasi-harmonic phonons in supercells (8-atom unit cell): 2.4 min on 4 vCPUs (AMD EPYC).", "The learned potential PET-MAD, relaxation, and quasi-harmonic phonons in supercells (8-atom unit cell): 3.3 min on 4 vCPUs (AMD EPYC).", "The learned potential PET-OMat, relaxation, and quasi-harmonic phonons in supercells (8-atom unit cell): 2.2 min on 4 vCPUs (AMD EPYC).", "r²SCAN single point (8 atoms, 600 k-points): 30 s on 4 vCPUs (AMD EPYC).", "r²SCAN single point, 13 runs (8 atoms, 600 k-points): 36 to 51 s each on 4 vCPUs (Intel Xeon), summing to 9.4 min.", "r²SCAN single point, 208 runs: from 16 s (16 atoms, 72 k-points) to 1.9 min (32 atoms, 48 k-points) on 16 vCPUs (Intel Xeon), summing to 2.9 h.", "Together these used 47 vCPU-hours."]}}